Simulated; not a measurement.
{"formula": "CaIn3Sn2", "space_group": "Cmmm", "property": "Bader charges", "method": {"name": "r²SCAN, with Bader's analysis of the density", "program": "our DFT code", "known_error": "In our tests on over 100 crystals, our DFT code's and VASP's mean charges of an element differed by 0.01 e in the median, and by about 0.3 e at most, in perchlorates, where our DFT code's match a calculation with all the electrons."}, "notes": ["Sites are numbered by element in the order of the structure's list, and are given only where an element's atoms differ by 0.05 e or more.", "A Bader charge is not an oxidation state: in a salt it's usually smaller, and in an alloy it also counts how the atoms share the space.", "Our own script averages the atoms' charges, and gives any maximum of the density on a bond between two like atoms of a non-metal or metalloid to those atoms.", "Electrons between the atoms, as in an electride, count as an atom's unless the density has a maximum there.", "The values leave out spin–orbit coupling.", "The remaining notes are on the crystal's structure and ground state.", "r²SCAN puts grey tin, the reference for Sn, about 0.1 eV per atom too far below white tin, the metal (against the real difference in Mehl et al., arXiv:2010.07168). So a metal's formation energy can be about 0.1 eV too high for each Sn atom, as our fit to measured intermetallics also finds, with a wide scatter. That changes its energy above the hull only where elemental Sn is a competing phase."], "values": {"mean_charges_e": {"Ca": 1.32, "In": -0.21, "Sn": -0.34}, "charges_of_unlike_sites_e": {"In1": -0.35, "In2": -0.14}, "mean_basin_volumes_Å3": {"Ca": 15.0, "In": 28.3, "Sn": 30.1}}, "structure": {"cell": {"a": 5.007, "b": 14.274, "c": 4.481}, "sites": [["Ca", "2a", 0, 0, 0], ["In", "2c", 0.5, 0, 0.5], ["In", "4j", 0, 0.173, 0.5], ["Sn", "4i", 0, 0.3355, 0]], "relaxed_in": "r²SCAN", "starting_structure": "a calculated one from the Alexandria database"}, "ground_state": {"method": "r²SCAN", "program": "our DFT code", "energy_above_hull_meV_per_atom": 129, "magnetic_order": "none"}, "run_times": {"this_property": ["Our DFT code, r²SCAN single point with Bader charges (6 atoms, 576 k-points): 34 s on 4 vCPUs (Intel Xeon)."]}}